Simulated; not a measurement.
{"formula": "Cd2ZnTe3", "space_group": "Cc", "property": "surface energy and band edges", "of": {"face": "(1 0 1)", "terminations": ["Te, with Cd2ZnTe at 0.11 Å beneath it as cut", "Te, with Cd2ZnTe at 0.11 Å beneath it as cut"]}, "method": {"name": "r²SCAN+rVV10 on a slab, with HSE06 for the band edges that are marked so", "program": "dft", "known_error": "In our tests on ten faces, ionisation energies were on average 0.4 eV off in HSE06 and 0.8 in r²SCAN, and up to 1.1 and 1.7 too low (MgO), and seven faces' affinities 0.3 and 0.4 eV off on average, and up to 0.9 and 1.2; the surface energy is untested."}, "notes": ["The cut breaks 4.7 Cd–Te (2.81 to 2.83 Å) and 2.3 Zn–Te (2.64 to 2.65 Å) bonds per nm², for the two new faces together.", "The slab's two sides end in the same planes, but their atoms may lie differently, so its energy and stress are their means, and any pair of numbers has one for each.", "The slab is bare and stoichiometric. A learned potential (PET-OMat) chose its cut and starting positions, from which r²SCAN+rVV10 relaxed it, with its middle held. A reconstruction may have been missed.", "The remaining notes are on the crystal's structure and ground state.", "The gap in r²SCAN+rVV10 is typically 20 to 30% too narrow, by our tests.", "With spin–orbit coupling a gap in r²SCAN+rVV10 is usually too narrow, so it needn't be nearer the real one than the gap without."], "structure": {"cell": {"a": 7.791, "b": 13.542, "c": 7.771, "beta": 109.16}, "sites": [["Cd", "4a", 0, 0.0845, 0], ["Cd", "4a", 0.0022, 0.2542, 0.4994], ["Zn", "4a", 0.0006, 0.4203, 0.9987], ["Te", "4a", 0.1166, 0.4253, 0.3602], ["Te", "4a", 0.1208, 0.2601, 0.8823], ["Te", "4a", 0.1423, 0.0843, 0.3832]], "relaxed_in": "r²SCAN+rVV10", "starting_structure": "a calculated one from the Alexandria database", "slab": {"atoms": 96, "thickness_A": 18.0, "surface_cell": {"a": 12.68, "b": 13.54, "gamma": 90.0}}}, "values": {"mean_surface_energy_J_per_m2": 0.39, "ionisation_energy_eV": [5.45, 5.48], "electron_affinity_eV": [4.11, 4.14], "ionisation_energy_hse06_eV": [5.69, 5.72], "electron_affinity_hse06_eV": [3.92, 3.95], "mean_tensile_surface_stress_averaged_over_directions_N_per_m": 0.3, "outer_atoms_move_out_from_slab_middle_A": [{"Te": 0.12}, {"Te": 0.19}]}, "ground_state": {"method": "r²SCAN+rVV10", "program": "dft", "energy_above_hull_meV_per_atom": 4, "magnetic_order": "none"}, "notes_on_the_results": {"notes": ["The values leave out spin–orbit coupling, which takes the crystal's gap from 1.34 to 1.08 eV, and can move both band edges."]}, "run_times": {"this_property": ["The learned potential PET-OMat, first guess at the structure, which DFT may not use (12 atoms): 9 s on 4 vCPUs (Intel Xeon).", "The learned potential PET-OMat, screening and relaxations of candidate slabs, 3 runs (at most 128 atoms): from 41 s (1 face) to 3.4 min (14 faces) on 16 vCPUs, summing to 5.1 min.", "r²SCAN+rVV10 relaxation in a fixed cell (24 atoms, 9 k-points, cell with vacuum, 4 steps): 1.7 min on 4 vCPUs (AMD EPYC).", "r²SCAN+rVV10 relaxation in a fixed cell, 5 runs (cell with vacuum): from 63 s (36 atoms, 9 k-points, 5 steps) to 3.4 min (96 atoms, 4 k-points, 5 steps) on 16 vCPUs (AMD EPYC), summing to 11 min.", "r²SCAN+rVV10 single point, 10 runs (cell with vacuum): from 14 s (24 atoms, 9 k-points) to 2.4 min (96 atoms, 4 k-points) on 16 vCPUs, summing to 11 min.", "r²SCAN+rVV10 single point, 4 runs: from 21 s (12 atoms, 36 k-points) to 39 s (24 atoms, 4 k-points, cell with vacuum) on 4 vCPUs, summing to 2.1 min.", "r²SCAN+rVV10 single point with band energies, 3 runs (cell with vacuum): from 85 s (36 atoms, 9 k-points, bands at 20 k-points) to 6.3 min (96 atoms, 4 k-points, bands at 12 k-points) on 16 vCPUs (AMD EPYC), summing to 13 min.", "r²SCAN+rVV10 single point with band energies, 2 runs (12 atoms, bands at 1 k-point): 17 s (3×3×3 k-mesh) and 25 s (36 k-points) on 4 vCPUs (AMD EPYC).", "HSE06 single point (12 atoms, 36 k-points): 32 s on 16 vCPUs (Intel Xeon).", "HSE06 single point, 2 runs (cell with vacuum): 4.7 min (60 atoms, 1 k-point) and 13 min (24 atoms, 4 k-points) on 16 vCPUs (AMD EPYC).", "HSE06 single point (60 atoms, 2 k-points, cell with vacuum): 33 min on 32 vCPUs (Intel Xeon).", "Together these used 33 vCPU-hours.", "These runs were for 3 cuts of its faces together."]}}